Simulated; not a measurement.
{"series": "Zr(cyclo[CCHCHCHCH])(N(CH3)2)3* → Zr(N(CH3)2)3* + cyclo[CCHCHCHCH]*, on the clean faces of conductors", "what_changes": "the face", "about": "These values are gathered from the members' own records, and the series may have further members that aren't given here. A pair of members is compared in the methods that have both. The methods disagree on it if two put it in opposite orders, each by more than any stated margin, and it's otherwise too close to tell if one is within that margin. Signs are counted likewise. A percentage is null where the mean size is within the margin. Agreement between methods doesn't show that they're right.", "quantities": [{"quantity": "the reaction's energy, in eV", "methods_and_checks": ["Plane-wave PAW DFT. rev-vdW-DF2 made the structures and vibrations, from starts that learned potentials proposed, and r²SCAN+rVV10, optB88-vdW and RPBE are single points on those structures. optB88-vdW is close kin to rev-vdW-DF2, so their agreement shows little, and RPBE has no dispersion, so it binds large fragments too weakly. A star marks what is adsorbed. Each fragment is alone in its cell on a clean face, where a film that grows is crowded and rough. Energies are electronic, with no zero-point energy unless they say so. Against 9 binding energies of H, O and small molecules on Ru, Rh and Ir, derived from measurements, the mean absolute error was 0.33 eV (29% of the mean size) in rev-vdW-DF2, 0.49 (43%) in r²SCAN+rVV10, 0.33 (29%) in optB88-vdW and 0.29 (25%) in RPBE. In rev-vdW-DF2, all of them were too strong. RPBE's error is mostly that of NH₃ and two alkanes, which it binds too weakly or not at all. In rev-vdW-DF2, 7 differences between them of over 0.2 eV (0.61 on average) were 25% off, and 100% had the right sign. So rev-vdW-DF2 missed our pass mark (0.2 eV and 25%, with differences under 50% off and 85% right in sign). Trends between faces are barely tested. No measured case had a halogen, a precursor or a large ligand, or was on Mo or a compound. In all 26 whole reactions that were checked against tabulated enthalpies (of metal halides, carbonyls and RuO₄), all four methods put the way from the gaseous precursor to the film too far uphill, by a mean 1.6 to 1.9 eV a molecule (47% to 57% of the mean size). Their spread doesn't show this error, and how it's shared among the steps is unknown."], "members": [{"member": "D0₂₃-ZrAl₃(110)", "rev-vdW-DF2": 0.06, "r²SCAN+rVV10": 0.1, "optB88-vdW": 0.1, "RPBE": -0.22}, {"member": "ZrSi₂(021)", "rev-vdW-DF2": -0.06, "r²SCAN+rVV10": 0.06, "optB88-vdW": 0.01, "RPBE": -0.07}], "agreement": {"margin": 0.05, "all methods but RPBE": {"on_each_member's_sign": {"agree": 1, "disagree": 1}, "on_each_pair's_order": {"agree": 0, "disagree": 0, "too_close_to_tell": 1}}, "all methods": {"on_each_member's_sign": {"agree": 0, "disagree": 2}, "on_each_pair's_order": {"agree": 0, "disagree": 1}}, "r²SCAN+rVV10 against rev-vdW-DF2": {"on_each_member's_sign": {"agree": 1, "disagree": 1}, "on_each_pair's_order": {"agree": 0, "disagree": 0, "too_close_to_tell": 1}, "mean_difference": 0.08, "mean_absolute_difference_as_percent_of_the_mean_size": 133.3, "mean_absolute_difference_in_changes_between_members_as_percent_of_their_mean_size": 66.7}, "optB88-vdW against rev-vdW-DF2": {"on_each_member's_sign": {"agree": 1, "disagree": 0, "too_close_to_tell": 1}, "on_each_pair's_order": {"agree": 1, "disagree": 0}, "mean_difference": 0.055, "mean_absolute_difference_as_percent_of_the_mean_size": 91.7, "mean_absolute_difference_in_changes_between_members_as_percent_of_their_mean_size": 25.0}, "RPBE against rev-vdW-DF2": {"on_each_member's_sign": {"agree": 1, "disagree": 1}, "on_each_pair's_order": {"agree": 0, "disagree": 1}, "mean_difference": -0.145, "mean_absolute_difference_as_percent_of_the_mean_size": 241.7, "mean_absolute_difference_in_changes_between_members_as_percent_of_their_mean_size": 225.0}}}, {"quantity": "the barrier, as the rise from the reactants to the highest of them, the top and the products, in eV", "methods_and_checks": ["Plane-wave PAW DFT. rev-vdW-DF2 made the structures and vibrations, from starts that learned potentials proposed, and r²SCAN+rVV10, optB88-vdW and RPBE are single points on those structures. optB88-vdW is close kin to rev-vdW-DF2, so their agreement shows little, and RPBE has no dispersion, so it binds large fragments too weakly. A star marks what is adsorbed. Each fragment is alone in its cell on a clean face, where a film that grows is crowded and rough. Energies are electronic, with no zero-point energy unless they say so. Against 15 barriers of small molecules on Ru, Rh, Ir and NiAl, derived from measurements (three are those of functionals that match molecular beams, one of them RPBE), the mean absolute error was 0.41 eV (46% of the mean size) in rev-vdW-DF2, 0.50 (55%) in r²SCAN+rVV10, 0.35 (39%) in optB88-vdW and 0.16 (18%) in RPBE. On average rev-vdW-DF2 put the 7 from the gas 0.56 eV (77%) too low, the 5 splittings on the surface 0.29 eV (31%) too low and the 3 recombinations 0.28 eV (22%) too high. In rev-vdW-DF2, 29 differences between them of over 0.2 eV (0.87 on average) were 58% off, and 86% had the right sign. So rev-vdW-DF2 missed our pass mark (0.2 eV and 25%, with differences under 50% off and 85% right in sign). RPBE met it. Trends between faces are barely tested. No measured case had a halogen, a precursor or a large ligand, or was on Mo or a silicide. In all 26 whole reactions that were checked against tabulated enthalpies (of metal halides, carbonyls and RuO₄), all four methods put the way from the gaseous precursor to the film too far uphill, by a mean 1.6 to 1.9 eV a molecule (47% to 57% of the mean size). Their spread doesn't show this error, and how it's shared among the steps is unknown."], "members": [{"member": "D0₂₃-ZrAl₃(110)", "rev-vdW-DF2": 0.7, "r²SCAN+rVV10": 0.75, "optB88-vdW": 0.7, "RPBE": 0.74}, {"member": "ZrSi₂(021)", "rev-vdW-DF2": 1.22, "r²SCAN+rVV10": 1.31, "optB88-vdW": 1.21, "RPBE": 1.32}], "agreement": {"margin": 0.05, "all methods but RPBE": {"on_each_member's_sign": {"agree": 2, "disagree": 0}, "on_each_pair's_order": {"agree": 1, "disagree": 0}}, "all methods": {"on_each_member's_sign": {"agree": 2, "disagree": 0}, "on_each_pair's_order": {"agree": 1, "disagree": 0}}, "r²SCAN+rVV10 against rev-vdW-DF2": {"on_each_member's_sign": {"agree": 2, "disagree": 0}, "on_each_pair's_order": {"agree": 1, "disagree": 0}, "mean_difference": 0.07, "mean_absolute_difference_as_percent_of_the_mean_size": 7.3, "mean_absolute_difference_in_changes_between_members_as_percent_of_their_mean_size": 7.7}, "optB88-vdW against rev-vdW-DF2": {"on_each_member's_sign": {"agree": 2, "disagree": 0}, "on_each_pair's_order": {"agree": 1, "disagree": 0}, "mean_difference": -0.005, "mean_absolute_difference_as_percent_of_the_mean_size": 0.5, "mean_absolute_difference_in_changes_between_members_as_percent_of_their_mean_size": 1.9}, "RPBE against rev-vdW-DF2": {"on_each_member's_sign": {"agree": 2, "disagree": 0}, "on_each_pair's_order": {"agree": 1, "disagree": 0}, "mean_difference": 0.07, "mean_absolute_difference_as_percent_of_the_mean_size": 7.3, "mean_absolute_difference_in_changes_between_members_as_percent_of_their_mean_size": 11.5}}}]}